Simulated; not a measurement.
{"material": "amorphous SiO₂/largely crystalline HfO₂ with an oxide layer of 50% In and 50% U", "family": "dipole layers between amorphous silica and largely crystalline hafnia", "design": {"dopant": "U", "codopant": "In", "share": 50}, "added_cations_1e14_per_cm2": {"In": 3.63, "U": 3.63}, "method": "Learned potentials made this structure. NEP89 quenched the two films, and PET-MAD relaxed them, and then, with every mass set to 25 u, melted the middle of the stack at 5000 K, held it at 3200 K for 4.5 ps, cooled it to 1400 K in 9 ps and then to 100 K, and relaxed it. r²SCAN at 500 eV (PAW, Γ point, dipole correction) then relaxed it for up to 12 steps, towards 0.12 eV/Å. Atoms tagged 0 stayed where the potentials put them, and those tagged 2 moved as one body. The undoped stacks' and crystalline oxides' values were calculated beforehand in the DFT code, with the same PAW files. A threshold shift is the vacuum step of a blank, which is the same stack with a layer of HfO₂, less this stack's.", "check_against_measurements": "This method missed its check: for six elements, differences between mean shifts were 0.32 V off, where 0.25 was allowed and predicting no change gives 0.44. That supports a large change's direction, and not its size. The other quantities are unchecked. No measured shift was compared for In. No measured shift was compared for U.", "limits": "There is no silicon channel, gate metal or fixed charge, and the layer was put at the interface by hand. The potentials have no explicit long-range electrostatics. PET-MAD's energies favour large dipoles more than r²SCAN's do, so it probably exaggerates differences between layers. The slab's free faces can set its gap. The melt's height is fixed by an assumed volume for each oxide, which the added thickness mostly repeats.", "note": "This is one small glass. Its step scatters from glass to glass by 0.6 to 1.2 V, depending on the layer, so only the mean of many is a prediction. A state's shares are as the DFT code divides it among the atoms, and another division would give other shares.", "zero_of_the_shifts": "The blank only adds HfO₂ to HfO₂, which should shift nothing, yet its vacuum step lies 0.26 ± 0.05 V from that of the stack with no layer, for an unknown cause. So the zero of these shifts is unsure by about that much, and those from the blank were mostly more negative than the measured ones. This layer's mean shift is negative from the blank and positive from the stack with no layer, so the calculation doesn't show which way it moves a threshold.", "threshold_shift_of_all_cells_V": {"mean": -0.14, "standard_error": 0.062, "cells": 125, "mean_from_the_stack_with_no_layer": 0.115}, "r2SCAN": {"vacuum_step_hafnia_less_silica_eV": -1.381, "slab_gap_eV": 1.335, "highest_filled_state_shares": {"O": 0.96, "Si": 0.0, "Hf": 0.04, "U": 0.0, "In": 0.0}, "lowest_empty_state_shares": {"O": 0.1, "Si": 0.0, "Hf": 0.0, "U": 0.9, "In": 0.0}, "threshold_shift_V": -0.279, "largest_force_left_eV_per_angstrom": 0.071, "dopants": {"In": {"effective_coordination_number": 4.66, "oxygen_bond_angstrom": 2.129, "share_of_its_oxygens_on_Si": 0.47, "share_of_its_oxygens_on_Hf": 0.42}, "U": {"effective_coordination_number": 4.6, "oxygen_bond_angstrom": 2.023, "share_of_its_oxygens_on_Si": 0.14, "share_of_its_oxygens_on_Hf": 0.71}}, "Si_O_Si_bridges": 43, "oxygens_on_one_Si": 10, "O_O_bonds": 0}, "structure_from_the_learned_potentials": {"cell_angstrom": [10.5, 10.5, 30.0], "elements": "O O O O O O Si O O O O Si O Si O O O O O O Si Si O O O Si O O Si Si O O Si O O O Si Si O O O Si O Si O Si O O O O O Si Si Si O O Si Si O Si O Si O Si O O O Si O O O Si O Hf Hf O O Hf O Hf Hf O O Hf O O Hf O O O O O Hf Hf Hf O O O O O O Hf O Hf O O O Hf O Hf O Hf Hf Hf O O Hf O O O O O O Hf O O O O O O O O Hf O O O Hf Hf O O Hf Hf O O O O O O U U O In O O U O U In O O In O O In O O O O O O", "tags": "01110010100100101010101110010100001011001011010001100111001001001101110112221122112222222111111122212222122211122111112121111222112112212122211111111111111111111111111111", "positions_angstrom": [[5.513, 0.102, 5.678], [9.417, 0.78, 9.965], [2.854, 7.11, 10.799], [6.723, 6.324, 9.7], [1.048, 9.253, 6.441], [4.401, 6.578, 8.566], [4.341, 3.625, 9.778], [0.268, 1.223, 5.637], [7.432, 1.877, 11.679], [9.171, 1.807, 7.623], [7.974, 6.078, 5.508], [0.878, 1.535, 12.696], [6.774, 4.021, 6.487], [9.333, 6.546, 8.25], [7.947, 9.771, 11.754], [2.059, 8.61, 8.755], [7.81, 7.205, 11.979], [5.366, 3.629, 8.568], [9.311, 6.544, 9.858], [2.837, 3.448, 9.128], [5.57, 7.444, 9.443], [8.251, 4.642, 6.287], [3.065, 5.495, 12.95], [8.306, 2.957, 14.412], [0.699, 2.381, 14.039], [6.03, 10.327, 8.692], [4.247, 4.987, 6.524], [6.284, 0.334, 10.16], [10.263, 1.562, 8.775], [2.28, 8.576, 10.379], [8.074, 7.434, 7.696], [4.642, 2.486, 6.269], [9.298, 1.867, 6.003], [9.106, 3.44, 5.565], [7.983, 10.443, 15.126], [2.879, 0.58, 6.177], [5.856, 1.36, 11.343], [1.56, 3.364, 10.198], [4.71, 0.629, 8.151], [7.489, 8.835, 5.582], [3.338, 9.673, 10.857], [4.408, 0.924, 6.561], [4.24, 4.939, 10.713], [1.108, 9.04, 12.939], [7.22, 0.104, 7.638], [4.056, 4.755, 14.02], [5.75, 8.758, 8.455], [9.016, 5.047, 7.676], [2.831, 7.26, 6.621], [1.67, 0.129, 13.013], [0.938, 8.727, 11.34], [1.318, 0.357, 6.557], [1.547, 7.996, 7.348], [2.908, 5.621, 11.351], [7.423, 3.762, 19.027], [1.598, 2.253, 11.425], [7.268, 7.373, 6.262], [4.265, 6.544, 6.944], [5.271, 0.751, 12.669], [5.257, 3.793, 6.956], [1.049, 0.831, 8.094], [6.888, 8.533, 12.048], [5.643, 7.14, 6.302], [7.098, 10.354, 6.026], [4.877, 2.48, 10.767], [5.668, 8.212, 10.949], [0.276, 7.023, 7.63], [8.632, 0.707, 11.395], [0.018, 3.13, 16.589], [0.247, 2.994, 9.36], [8.124, 0.929, 5.365], [7.987, 6.151, 10.742], [2.333, 9.835, 20.913], [0.481, 1.901, 24.205], [0.482, 7.156, 24.203], [5.734, 3.054, 24.626], [7.59, 7.913, 15.76], [2.162, 8.757, 19.04], [9.235, 8.305, 24.628], [9.232, 9.741, 23.099], [9.291, 3.396, 18.308], [9.439, 9.986, 20.927], [2.226, 8.303, 24.629], [7.481, 7.157, 24.208], [7.481, 0.652, 22.618], [3.981, 0.651, 22.616], [2.232, 4.49, 23.106], [5.732, 8.305, 24.635], [9.232, 5.863, 24.576], [2.614, 1.998, 20.498], [2.172, 4.677, 20.949], [0.89, 7.275, 19.482], [3.488, 0.141, 16.752], [3.811, 3.664, 20.221], [5.484, 8.015, 18.693], [9.199, 4.736, 20.997], [7.485, 3.378, 22.812], [3.981, 5.903, 22.621], [0.484, 5.894, 22.623], [8.594, 5.206, 16.971], [0.483, 3.368, 22.814], [3.981, 7.154, 24.207], [5.728, 0.614, 24.573], [2.23, 9.739, 23.098], [2.571, 1.919, 16.904], [0.481, 8.618, 22.805], [2.234, 5.861, 24.578], [5.733, 4.494, 23.102], [2.344, 8.869, 16.914], [6.187, 9.477, 15.479], [5.119, 8.094, 16.625], [5.731, 9.742, 23.104], [9.235, 4.492, 23.105], [6.283, 2.36, 17.778], [5.069, 2.08, 19.47], [5.465, 0.744, 16.644], [7.313, 5.467, 20.367], [5.68, 9.925, 20.983], [2.229, 3.05, 24.634], [5.9, 3.83, 16.571], [3.982, 3.377, 22.817], [3.896, 10.088, 18.646], [10.371, 7.066, 15.791], [4.067, 0.512, 20.458], [9.571, 8.675, 17.546], [9.23, 0.611, 24.572], [3.982, 8.625, 22.818], [0.481, 0.644, 22.62], [10.256, 8.863, 13.747], [10.045, 2.254, 19.676], [7.48, 5.904, 22.624], [0.412, 4.746, 18.58], [0.571, 0.778, 20.422], [9.232, 3.053, 24.631], [5.73, 5.863, 24.576], [3.432, 4.174, 18.38], [7.482, 1.908, 24.201], [9.372, 8.944, 15.532], [7.481, 8.625, 22.817], [2.23, 0.609, 24.57], [3.98, 1.904, 24.202], [0.479, 5.598, 20.483], [1.035, 10.418, 18.772], [5.578, 4.553, 20.92], [2.416, 8.263, 13.584], [6.076, 8.778, 13.453], [8.198, 1.997, 17.213], [10.465, 0.28, 15.874], [9.452, 1.743, 15.271], [9.953, 6.721, 17.632], [5.226, 3.93, 13.334], [7.186, 3.933, 12.924], [1.56, 4.821, 10.898], [4.546, 6.016, 14.99], [2.141, 3.874, 16.776], [2.064, 5.78, 16.477], [6.626, 5.806, 16.172], [3.171, 7.554, 15.522], [4.123, 9.801, 14.977], [7.251, 5.482, 14.454], [7.622, 9.429, 20.262], [3.153, 3.794, 14.968], [8.974, 6.474, 19.292], [3.975, 9.698, 12.823], [9.789, 1.084, 12.479], [6.765, 9.537, 18.413], [6.217, 6.131, 18.052], [8.102, 4.675, 11.324], [3.722, 7.569, 19.377], [6.723, 7.387, 20.238]]}, "structure_after_r2SCAN": {"cell_angstrom": [10.5, 10.5, 30.0], "elements": "O O O O O O Si O O O O Si O Si O O O O O O Si Si O O O Si O O Si Si O O Si O O O Si Si O O O Si O Si O Si O O O O O Si Si Si O O Si Si O Si O Si O Si O O O Si O O O Si O Hf Hf O O Hf O Hf Hf O O Hf O O Hf O O O O O Hf Hf Hf O O O O O O Hf O Hf O O O Hf O Hf O Hf Hf Hf O O Hf O O O O O O Hf O O O O O O O O Hf O O O Hf Hf O O Hf Hf O O O O O O U U O In O O U O U In O O In O O In O O O O O O", "tags": "01110010100100101010101110010100001011001011010001100111001001001101110112221122112222222111111122212222122211122111112121111222112112212122211111111111111111111111111111", "positions_angstrom": [[5.513, 0.102, 5.678], [9.44, 0.75, 9.951], [2.86, 7.083, 10.777], [6.739, 6.317, 9.68], [1.048, 9.253, 6.441], [4.401, 6.578, 8.566], [4.342, 3.596, 9.77], [0.268, 1.223, 5.637], [7.472, 1.835, 11.659], [9.171, 1.807, 7.623], [7.974, 6.078, 5.508], [0.966, 1.483, 12.596], [6.774, 4.021, 6.487], [9.333, 6.546, 8.25], [7.992, 9.723, 11.731], [2.059, 8.61, 8.755], [7.833, 7.154, 11.969], [5.366, 3.629, 8.568], [9.337, 6.59, 9.849], [2.837, 3.448, 9.128], [5.583, 7.437, 9.431], [8.251, 4.642, 6.287], [3.131, 5.467, 12.921], [8.408, 2.886, 14.287], [0.822, 2.37, 13.92], [6.03, 10.327, 8.692], [4.247, 4.987, 6.524], [6.298, 0.301, 10.169], [10.263, 1.562, 8.775], [2.336, 8.565, 10.348], [8.074, 7.434, 7.696], [4.642, 2.486, 6.269], [9.298, 1.867, 6.003], [9.106, 3.44, 5.565], [8.092, 10.406, 15.005], [2.879, 0.58, 6.177], [5.874, 1.342, 11.337], [1.56, 3.354, 10.164], [4.71, 0.629, 8.151], [7.489, 8.835, 5.582], [3.414, 9.636, 10.833], [4.408, 0.924, 6.561], [4.241, 4.918, 10.684], [1.203, 9.028, 12.848], [7.22, 0.104, 7.638], [4.228, 4.696, 13.855], [5.75, 8.758, 8.455], [9.016, 5.047, 7.676], [2.831, 7.26, 6.621], [1.764, 0.104, 12.958], [0.98, 8.746, 11.263], [1.318, 0.357, 6.557], [1.547, 7.996, 7.348], [2.915, 5.598, 11.325], [7.644, 3.683, 18.703], [1.646, 2.178, 11.313], [7.268, 7.373, 6.262], [4.265, 6.544, 6.944], [5.291, 0.759, 12.676], [5.257, 3.793, 6.956], [1.049, 0.831, 8.094], [6.923, 8.489, 12.044], [5.643, 7.14, 6.302], [7.098, 10.354, 6.026], [4.89, 2.44, 10.736], [5.693, 8.182, 10.952], [0.276, 7.023, 7.63], [8.665, 0.657, 11.376], [0.15, 3.018, 16.354], [0.228, 3.005, 9.349], [8.124, 0.929, 5.365], [8.018, 6.144, 10.701], [2.681, 9.666, 20.55], [0.852, 1.716, 23.777], [0.853, 6.971, 23.775], [6.105, 2.87, 24.198], [7.745, 7.834, 15.561], [2.552, 8.478, 18.843], [9.606, 8.121, 24.2], [9.603, 9.556, 22.671], [9.516, 3.287, 18.109], [9.887, 9.819, 20.419], [2.597, 8.119, 24.201], [7.852, 6.973, 23.78], [7.852, 0.467, 22.19], [4.352, 0.467, 22.188], [2.602, 4.306, 22.678], [6.103, 8.121, 24.207], [9.603, 5.679, 24.148], [2.937, 1.842, 20.154], [2.494, 4.501, 20.547], [1.229, 7.058, 19.128], [3.405, 0.005, 16.713], [4.151, 3.567, 19.868], [5.752, 7.968, 18.532], [9.523, 4.443, 20.543], [7.856, 3.193, 22.384], [4.352, 5.718, 22.193], [0.856, 5.71, 22.195], [8.918, 5.161, 16.71], [0.854, 3.184, 22.386], [4.352, 6.969, 23.779], [6.1, 0.429, 24.145], [2.601, 9.554, 22.67], [2.67, 1.877, 16.664], [0.852, 8.434, 22.377], [2.605, 5.677, 24.15], [6.104, 4.31, 22.674], [2.482, 8.556, 16.772], [6.308, 9.492, 15.616], [5.338, 7.842, 16.48], [6.102, 9.558, 22.676], [9.606, 4.308, 22.677], [6.462, 2.346, 17.44], [5.374, 1.958, 19.182], [5.467, 0.784, 16.498], [7.645, 5.404, 19.97], [6.082, 9.725, 20.439], [2.6, 2.866, 24.206], [6.195, 3.859, 16.243], [4.353, 3.192, 22.389], [4.32, 9.757, 18.368], [10.473, 7.015, 15.43], [4.446, 0.374, 20.093], [9.825, 8.495, 17.368], [9.601, 0.426, 24.144], [4.353, 8.441, 22.39], [0.852, 0.46, 22.192], [10.325, 8.887, 13.614], [10.377, 2.008, 19.274], [7.851, 5.72, 22.196], [0.766, 4.52, 18.246], [1.052, 0.669, 20.001], [9.603, 2.869, 24.203], [6.101, 5.679, 24.148], [3.753, 4.012, 18.007], [7.853, 1.723, 23.773], [9.469, 8.894, 15.383], [7.852, 8.441, 22.389], [2.601, 0.424, 24.142], [4.351, 1.719, 23.774], [0.771, 5.404, 20.131], [1.794, 10.422, 18.3], [5.912, 4.467, 20.517], [2.498, 8.231, 13.478], [6.127, 8.754, 13.446], [8.374, 1.887, 17.01], [10.594, 0.208, 15.737], [9.566, 1.652, 15.082], [10.367, 6.554, 17.271], [5.364, 3.894, 13.11], [7.331, 3.868, 12.794], [1.56, 4.783, 10.92], [4.756, 5.924, 14.819], [2.273, 3.77, 16.52], [2.128, 5.679, 16.213], [6.858, 5.827, 15.97], [3.414, 7.462, 15.291], [4.19, 9.651, 15.014], [7.466, 5.47, 14.256], [8.111, 9.37, 19.594], [3.376, 3.678, 14.802], [9.404, 6.278, 19.008], [4.117, 9.614, 12.786], [9.852, 1.039, 12.448], [7.063, 9.428, 17.756], [6.546, 6.059, 17.91], [8.196, 4.645, 11.196], [4.048, 7.281, 19.187], [7.219, 7.396, 19.862]]}, "run_times": ["melt and quench of 2 cells with the learned potential PET-MAD, 64 runs (170 atoms): 2,720 to 5,560 s each on 4 vCPUs (AMD EPYC, Intel Xeon).", "r²SCAN relaxation, 128 runs (170 atoms): 458 to 3,159 s each on 16 vCPUs (AMD EPYC, Intel Xeon).", "HSE06 single point, 4 runs (170 atoms): 828 to 1,350 s each on 16 vCPUs (AMD EPYC, Intel Xeon)."]}